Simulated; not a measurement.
{"formula": "HgF2", "space_group": "Fm-3m", "property": "the formation energy and the cohesive energy", "method": {"name": "the RPA on formation and cohesion, starting from the crystal as relaxed in r²SCAN", "program": "VASP 6.6.1", "as_run": ["VASP calculated the energy by the RPA, with exact exchange, on r²SCAN's orbitals, for the structure that r²SCAN relaxed, and moved no atom."], "by_quantity": ["formation energy, cohesive energy: RPA"], "in_general": "Exact exchange plus correlation in the random-phase approximation (RPA), on r²SCAN's orbitals, for the relaxed crystal, its elements and most free atoms, without vibrations. It takes metals and magnets. In our tests it missed 41 measured formation enthalpies by 0.05 eV per atom on average, and r²SCAN by 0.07. Twelve light insulators' cohesive energies were 0.1 to 0.4 eV per atom below the measurements in Goldzak et al. (2022). VASP gives the exchange and correlation energies. In a second check, our DFT code repeats them for the crystal and most elements, but no free atom. Our own scripts combine and extrapolate runs with several cutoffs, k-meshes, boxes and frozen cores.", "caveats": ["In our tests the RPA bound most nonmagnetic oxides and fluorides too weakly, usually by under 0.1 eV per atom, and at worst by about 0.2.", "The error is judged from the changes with the k-mesh and from tests against a second program. The cohesive energy's error also has an allowance for the free atoms, which is largest, and partly a guess, for an open d shell. Both errors leave out the RPA's own error.", "The RPA's orbitals, r²SCAN's and not PBEsol's, were chosen here partly because they matched measured energies and volumes slightly better, in tests that may have included this crystal."]}, "notes": ["VASP calculated the energy by the RPA, with exact exchange, on r²SCAN's orbitals, for the structure that r²SCAN relaxed, and moved no atom.", "The error is judged from the changes with the k-mesh and from tests against a second program. The cohesive energy's error also has an allowance for the free atoms, which is largest, and partly a guess, for an open d shell. Both errors leave out the RPA's own error. Between two forms of one formula the elements cancel, which usually leaves an error of 0.01 to 0.025 eV per atom. The calculations went as far as 125 k-points for HgF₂, with reduced cutoffs on the finest mesh."], "structure": {"cell": {"a": 5.547}, "sites": [["Hg", "4a", 0, 0, 0], ["F", "8c", 0.25, 0.25, 0.25]], "relaxed_in": "r²SCAN", "starting_structure": "a measured one from the Crystallography Open Database"}, "values": {"formation_energy_by_the_RPA_in_eV_per_atom": -1.51, "cohesive_energy_by_the_RPA_in_eV_per_atom": 2.13}, "notes_on_the_results": {"notes": ["Formation energy by the RPA: −1.51 ± 0.03 eV per atom, from solid Hg (space group R-3m) and F₂ molecules, whose energies were found beforehand. Solid Hg is as r²SCAN+rVV10 relaxed it.", "r²SCAN itself gives a formation energy of −1.614 eV per atom. In our tests the RPA bound most nonmagnetic oxides and fluorides too weakly, usually by under 0.1 eV per atom, and at worst by about 0.2.", "Cohesive energy by the RPA: 2.13 ± 0.06 eV per atom, from free atoms, without zero-point motion. For comparison, it gives 0.40 for solid Hg and 0.72 for F₂ molecules, in eV per atom.", "r²SCAN itself gives a cohesive energy of 2.35 eV per atom. On the same structure as the RPA, exact exchange alone gives 0.9 eV per atom."], "on_the_method": {"uncertainty_of_the_calculation": {"formation energy": "0.03 eV per atom", "cohesive energy": "0.06 eV per atom"}}}, "run_times": {"this_calculation": ["Choice of k-meshes: 2 s on 4 vCPUs (Intel Xeon).", "VASP, r²SCAN ground state, 4 runs (3 atoms): from 10 s (3×3×3 k-mesh) to 35 s (864 k-points) on 16 vCPUs (AMD EPYC), summing to 79 s.", "VASP, RPA@r²SCAN total energy with its ground state (3 atoms, 3×3×3 k-mesh, 540 eV cutoff, all bands, 360 eV response cutoff): 3.3 min on 16 vCPUs (Intel Xeon).", "VASP, RPA@r²SCAN total energy at reduced cutoffs with its ground state, 3 runs (3 atoms, 400 eV cutoff, bands to 220 eV, 150 eV response cutoff): from 31 s (3×3×3 k-mesh) to 2.1 min (5×5×5 k-mesh) on 16 vCPUs, summing to 3.7 min.", "Together these used 2.2 vCPU-hours."]}}